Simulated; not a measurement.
{"formula": "CaCr2(P2O7)2", "space_group": "P1", "property": "orbital make-up of the electronic states", "method": {"name": "r²SCAN+U (U = 1 eV on Cr), with Löwdin's projections of the states", "program": "our DFT code", "known_error": "In our tests on eleven compounds of Cr to Ni, VASP's U, which acts on other orbitals than our DFT code's, gave the d states 1 to 9 points more of the valence edge, in one made the lowest empty state another band's, and moved the d states' centre up by up to 0.4 eV and the anion's p down by up to 0.6 in the five where those were compared, while another choice of orbitals often changes a share by 10 to 60% of itself."}, "notes": ["Our DFT code projects the states on free atoms' orbitals, made orthogonal by Löwdin's method, and our own script averages over energy, so counts and shares are approximate.", "A shell's centre is the mean energy of the middle 80% of its filled states, over all its element's atoms, and its marks are the means around their 10% and 90% points. Its count includes its share of the bonds, so a formally empty shell has one too.", "Energies are from the valence-band top, and states are counted down to −12 eV. A shell may have gaps between its marks, so its centre is a mean and needn't be a level. Weight in a distant band can pull a mark far out, and the centre too.", "The U lowers the filled states of the shell that it acts on and raises the empty ones, so these figures depend on its size.", "The shares of the highest filled and the lowest empty state are means over any states that are degenerate with them. Those within 0.3 eV can differ, since a flatter band nearby can outweigh that state.", "The rest of the states lies in shells that aren't named, such as most elements' outer s, or in no orbital, as between the atoms. Most metals' empty p shells aren't projected on, so their neighbours' counts and shares take in part of that weight.", "The empty d shell of Ca is projected on for the shares, and not for the counts.", "The d shell of Ca is wide enough to take in part of the neighbours' states, so its weight in the filled states can be too high.", "The remaining notes are on the crystal's structure and ground state.", "In our tests on oxides, the gap in r²SCAN with a U missed measured ones by 0.5 eV on average, and was about as often too wide as too narrow.", "r²SCAN+U can choose the wrong magnetic order, or give one to a crystal that really has none."], "caution": "Some of these results are doubtful; see the notes after them.", "structure": {"cell": {"a": 6.924, "b": 6.311, "c": 6.276, "alpha": 82.14, "beta": 86.53, "gamma": 65.06}, "sites": [["Ca", "1a", 0.1058, -0.0685, 0.0736], ["Cr", "1a", 0.4111, 0.2113, 0.2358], ["Cr", "1a", 0.9873, 0.3667, 0.5239], ["P", "1a", 0.4342, 0.0797, 0.7537], ["P", "1a", 0.5484, 0.6293, 0.2782], ["P", "1a", 0.8425, 0.9439, 0.4922], ["P", "1a", 0.9493, 0.4965, 1.0077], ["O", "1a", -0.0252, 0.6882, 0.4615], ["O", "1a", 0.0169, 0.6866, 0.9353], ["O", "1a", 0.0776, 0.3265, 0.2088], ["O", "1a", 0.3139, 0.2405, 0.5475], ["O", "1a", 0.3566, 0.8961, 0.8263], ["O", "1a", 0.4139, 0.893, 0.2785], ["O", "1a", 0.3924, 0.5334, 0.2212], ["O", "1a", 0.4377, 0.2273, 0.9243], ["O", "1a", 0.6754, 0.9542, 0.6757], ["O", "1a", 0.68, 0.5034, 0.477], ["O", "1a", 0.7095, 0.6041, 0.0812], ["O", "1a", 0.7202, 0.0776, 0.2824], ["O", "1a", 0.9636, 0.3343, 0.842], ["O", "1a", 0.9883, 0.0525, 0.5456]], "relaxed_in": "r²SCAN+U (U = 1 eV on Cr)", "starting_structure": "a calculated one from the Materials Project"}, "values": {"filled_shells": {"Cr 3d": {"electrons_per_atom": 4.0, "centre_eV": -2.38, "lower_mark_eV": -6.1, "upper_mark_eV": -0.4}, "P 3p": {"electrons_per_atom": 1.1, "centre_eV": -6.06, "lower_mark_eV": -10.0, "upper_mark_eV": -2.6}, "O 2p": {"electrons_per_atom": 5.0, "centre_eV": -3.64, "lower_mark_eV": -7.4, "upper_mark_eV": -1.1}}, "shares_within_0.3_eV_of_the_valence_band_top_percent": {"O 2p": 59, "Cr 3d": 37, "P 3p": 1, "the rest": 3}, "shares_within_0.3_eV_of_the_conduction_band_bottom_percent": {"Cr 3d": 72, "O 2p": 13, "P 3p": 2, "the rest": 13}, "shares_of_the_highest_filled_state_percent": {"O 2p": 61, "Cr 3d": 36, "the rest": 3}, "shares_of_the_lowest_empty_state_percent": {"Cr 3d": 74, "O 2p": 10, "P 3p": 2, "the rest": 14}}, "ground_state": {"method": "r²SCAN+U", "program": "our DFT code", "energy_above_hull_meV_per_atom": 19, "magnetic_order": "antiferromagnetic"}, "notes_on_the_results": {"notes": ["What a shell has below the lowest energy that is counted, as in the 2s bands of N, O and F, is left out, so its count can be short. That limit may run through a band here, so the marks and centres of P 3p may depend on it.", "The remaining notes are on the crystal's structure and ground state.", "The crystal's relaxation moved far from the starting structure."]}, "run_times": {"this_property": ["Our DFT code, r²SCAN+U single point with density of states, 2 runs (42 atoms, 48 k-points, 360-point k-mesh for the density of states, spin-polarised): 4.3 to 4.7 min each on 16 vCPUs (AMD EPYC).", "Of these, the runs added for the analysis of the shells (methods run: r²SCAN+U) used 75 vCPU-minutes.", "Of these, the runs added for the analysis of the band edges (methods run: r²SCAN+U) used 69 vCPU-minutes.", "A calculation may also rest on runs that weren't added for it."]}}